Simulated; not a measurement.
{"material": "amorphous Sn₉Te₇₄S₁₇", "nominal_atomic_percent": {"S": 17.0, "Sn": 9.0, "Te": 74.0}, "how_its_cells_were_made": "A learned potential (a NEP) cooled 6 melts of about 100 atoms (starting temperature 1200 K) at 0.7 K/ps, under 0.3 GPa, and another, PET-MAD, annealed them. VASP, in r²SCAN+rVV10 without spin, then relaxed each glass's atoms and volume at 0 K. The melts were cooled under a load, which was chosen to bring six trial glasses near their measured densities. So fast a quench leaves more disorder than a real glass has, and the composition may really crystallise or unmix.", "cells": 6, "density": {"method": "The volume that VASP's r²SCAN+rVV10 gave after the learned potential's quench.", "known_error": "It was about 4% under the measured density in 32 chalcogenide glasses and films.", "g_per_cm3": 5.37}, "thermal_conductivity": {"method": "Calculated by the harmonic theory of Allen and Feldman, in r²SCAN+rVV10 without spin, by our plane-wave PAW DFT code. That relaxed each cell's atoms again at its volume, to 0.003 eV/Å, and found its force constants by perturbation theory, at 300 eV and Γ. They were interpolated to 4×4×4 wavevectors, with the long-ranged forces of the Born charges. Those forces are left out in cells 1, 2, 4, 5 and 6, and the levels there are smeared by 0.05 eV. A mode's diffusivity sums its couplings to the others by the heat flux, and we gave that sum's delta function a Gaussian's standard deviation of 0.28 to 0.29 meV, which is four spacings of the lower half of the modes. The modes have Bose–Einstein statistics, and the structure is frozen at every temperature. Anharmonicity, the long free paths of sound waves, any electrons' heat and a film's interfaces are left out.", "known_error": "It usually reads low, and it failed its check on changes. For about 35 chalcogenide glasses and films at room temperature, it gave a median of about 0.75 of the measured value, and 0.6 to 1.15 for eight in ten. Most bulk selenides read about 0.7, as did Ge₂Sb₂Te₅, the best-measured film, while one laboratory's films and two Te-rich glasses mostly read high. It followed the changes among bulk Ge–Ga–Se glasses, but among like tellurides it did worse than assuming none. Other temperatures are unchecked, and many such glasses soften or crystallise below 600 K.", "numerical_tests": "In tests on about ten chalcogenide cells, another k-point moved the value at 300 K by up to 4%, and the recommended 500 eV by about 1% at most. Leaving out the Born charges' forces lowered it by 2 to 6%. VASP's force constants, with our own sum, gave 7% more in one cell. Twice the atoms moved GeSe₂'s by −1 ± 3%.", "at_300_k_w_per_m_k": 0.136, "its_standard_error_over_the_cells": 0.003, "by_cell_at_300_k_w_per_m_k": {"1": 0.134, "2": 0.141, "3": 0.143, "4": 0.133, "5": 0.125, "6": 0.138}, "thermal_diffusivity_at_300_k_mm2_per_s": 0.116, "by_temperature_w_per_m_k": {"100 K": 0.128, "150 K": 0.133, "200 K": 0.134, "250 K": 0.135, "300 K": 0.136, "400 K": 0.136, "500 K": 0.137, "600 K": 0.137}, "notes_on_the_results": {"cautions": ["Cell 2: Its response to a field was very uneven, or off by over 10% by the program's estimate, so it was run again without the field.", "Cell 6: Its response to a field was very uneven, or off by over 10% by the program's estimate, so it was run again without the field."]}}, "minimum_thermal_conductivity": {"method": "Cahill and Pohl's formula, for comparison, with the speeds of sound from Voigt's averages of VASP's r²SCAN+rVV10 elastic constants. For those a learned potential proposed how the ions follow a strain.", "known_error": "It reads high. For about 35 chalcogenides, the value at 300 K was a median 1.3 times the measured one, and 1.1 to 2.1 for eight in ten. Such cells' Young's moduli average about 14% under the measured ones, so the speeds are probably a little low.", "longitudinal_and_transverse_speeds_km_per_s": [2.19, 1.21], "at_300_k_w_per_m_k": 0.24, "at_high_temperature_w_per_m_k": 0.24}, "thermodynamics": {"method": "Our harmonic sums over the same r²SCAN+rVV10 modes of our DFT code, at constant volume.", "known_error": "They weren't checked against measurements. They leave out anharmonicity, expansion, the glass transition and the configurational entropy.", "heat_capacity_j_per_g_k": {"100 K": 0.179, "150 K": 0.2, "200 K": 0.21, "250 K": 0.215, "300 K": 0.218, "400 K": 0.221, "500 K": 0.223, "600 K": 0.224}, "vibrational_entropy_at_300_k_j_per_k_and_mole_of_atoms": 47.9, "zero_point_energy_mev_per_atom": 20.5}, "vibrations": {"method": "Our sums over the same harmonic r²SCAN+rVV10 modes and Allen–Feldman diffusivities of our DFT code, with the cells pooled. A participation ratio is 1 where all atoms share a mode's energy equally.", "known_error": "They weren't checked against measurements. In four cells of various glasses, VASP's wavenumbers agreed within about 5 cm⁻¹ (root mean square). So small a cell describes the lowest band poorly, and overstates a localised mode's participation ratio.", "columns": ["per cent of the modes", "their mean diffusivity in mm²/s", "per cent of the conductivity at 300 K", "their mean participation ratio at Γ", "per cent of the infrared intensity at Γ, by the Born charges of cell 3"], "by_wavenumber_per_cm": {"0 to 20": [3.8, 0.409, 14.0, 0.38, 0.6], "20 to 40": [12.6, 0.251, 28.1, 0.45, 5.3], "40 to 60": [15.4, 0.18, 24.7, 0.44, 7.2], "60 to 80": [14.1, 0.123, 15.4, 0.39, 7.4], "80 to 100": [10.3, 0.08, 7.2, 0.29, 10.5], "100 to 120": [7.2, 0.048, 3.0, 0.2, 8.5], "120 to 140": [7.5, 0.048, 3.1, 0.21, 9.4], "140 to 160": [8.7, 0.04, 3.0, 0.18, 6.5], "160 to 180": [7.2, 0.018, 1.1, 0.1, 4.3], "180 to 200": [1.4, 0.006, 0.1, 0.04, 1.1], "200 to 220": [0.9, 0.009, 0.1, 0.06, 7.6], "220 to 240": [1.3, 0.007, 0.1, 0.05, 8.6], "240 to 260": [1.3, 0.005, 0.1, 0.05, 7.7], "260 to 280": [1.6, 0.003, 0.0, 0.04, 4.2], "280 to 300": [1.9, 0.005, 0.1, 0.04, 6.1], "300 to 320": [1.7, 0.006, 0.1, 0.04, 1.6], "320 to 340": [1.6, 0.005, 0.1, 0.04, 2.1], "340 to 360": [1.1, 0.002, 0.0, 0.03, 1.2], "360 to 380": [0.3, 0.002, 0.0, 0.03, 0.0]}}, "run_times": ["r²SCAN+rVV10 relaxation, perturbation theory and Allen–Feldman sums in our DFT code, 5 runs (100 atoms): 2,653 to 2,941 s each on 16 vCPUs (AMD EPYC).", "r²SCAN+rVV10 relaxation, perturbation theory with a field and Allen–Feldman sums in our DFT code, 3 runs (100 atoms): 2,855 to 3,242 s each on 16 vCPUs (AMD EPYC)."]}